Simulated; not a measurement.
{"formula": "InP", "crystal": "InP", "space_group": "F-43m", "property": "how much a point defect lowers the lattice thermal conductivity", "of": {"defect": "Sr on In's site", "site": "4a (0, 0, 0)", "charge": -1, "unpaired_electrons": 0, "guest's_distance_from_that_site_in_r²SCAN_Å": 0.01, "masses_amu": {"Sr": 87.6, "In": 114.8}, "1e20_per_cm3_as_percent_of_the_atoms": 0.26}, "series": ["Defects on In's site in InP, at a charge of −1, as scatterers of heat", "Sr on In's site in InP, at each charge, as a scatterer of heat", "Sr on In's site in different crystals, at a charge of −1, as a scatterer of heat"], "method": {"programs": "VASP 6.6.1 for the forces, phono3py 4.13 for three-phonon scattering and the Boltzmann equation, FourPhonon 1.3 for four-phonon scattering, and our own scripts for the sum over the three lowest branches, isotope scattering (by Tamura's formula), relaxations, force constants and T-matrix", "steps": ["The defect's spin and starting structure were taken from a separate search of ours in VASP, among several structures. By that search's energies in r²SCAN+rVV10, set against HSE06's band edges, this is its stable charge for Fermi levels from 0.47 to 1.42 eV above the valence-band top, in a gap of 1.42 eV.", "It was relaxed in r²SCAN in supercells of 64 and 216 sites, and from r²SCAN's structure in HSE06 and in PBEsol in 64, each at that method's own lattice constants, in a uniform background charge. Since one k-point can distort a defect in the small supercell, r²SCAN relaxed it there with 4 symmetric ones, and the force that one alone then leaves was taken out of the other two methods' relaxations. Its distances and stretching constants are given for the large supercell in r²SCAN, and for the small one in the other two.", "In each of those, force constants were calculated for the guest and its first neighbours, and for any far-moved or spin-bearing atoms and their neighbours, by moves of ±0.02 Å, with symmetry used for equivalent atoms. In r²SCAN's small supercell that was done for the nearest 17 atoms, out to about the second neighbours, and every method takes the outer ones' part from there. HSE06 and PBEsol take the change from the small supercell to the large one from r²SCAN. Further out, to about 12 Å, the change in the force constants comes from the defect's strain and the pure crystal's third-order constants.", "Each phonon's rate of scattering is the T-matrix's, which holds to all orders for one defect in an endless crystal (after Mingo and others, 2010). It's averaged over the defect's orientations, multiplied by the concentration, and added to the phonon's other rates. A rate that is given for a frequency is a weighted mean over the phonons within about 12% of it, each scaled to it as the fourth power (or within about 20% and as the square, for the pure crystal's). So near a sharp resonance it can be far from the rate at that very frequency. Mass and bonds interfere, so their separate parts don't add up to the whole. A resonance here is a frequency at which one scattering channel's phase shift rises through an odd multiple of π/2, where that channel scatters as strongly as it can. It may be sharp or very broad, and is counted only if the shift goes on by at least 0.1π before it falls back. The shifts are found with the crystal's spectrum smoothed over about 0.2% of its highest frequency, so a resonance that needs a sharper feature of that spectrum, such as a flat band's edge, isn't counted. In 200 tests on coarser grids of frequencies and wavevectors, 96% gave the same result within 3%. In the others the lowest resonance moved by up to 60%, or was found on only one grid.", "The pure crystal was relaxed in each method, at 0 K and with no thermal expansion. HSE06's was relaxed in r²SCAN with the hybrid's change in the forces and stress added, as found in a supercell of 64 atoms.", "Its harmonic force constants come from moving each atom by ±0.02 Å, in r²SCAN in a supercell of 216 atoms. HSE06's and PBEsol's are those, plus the method's own difference from r²SCAN in 64 atoms. Each supercell has one k-point, away from Γ, and a cutoff of 420 eV. The host's In has its d shell in the PAW core. The dipoles' long-range part has VASP's Born charges in PBEsol, and the electronic permittivity in r²SCAN from our DFT code. It's multiplied by 1.01 in HSE06 and 0.87 in PBEsol, as fitted to their distant force constants.", "Its third- and fourth-order constants were fitted to the forces in small, randomly shaken supercells, in r²SCAN and in PBEsol. HSE06 has no fit of its own. It takes r²SCAN's, with the third order multiplied by 1.04, the ratio of the two methods' cubic forces in one shaken supercell.", "The conductivity is the lattice's alone, with three-phonon, four-phonon and natural isotope scattering, and is a mean over directions unless one is named. Relaxation times were summed over a mesh of 29,791 wavevectors, except in the three lowest branches, which our own script summed over 6,000 distinct ones that crowd towards Γ. There the three- and four-phonon rates are interpolated, with the three-phonon ones near Γ calculated on meshes two and four times as fine. For longer waves than were calculated, both are taken to fall as the square of the frequency. What the full solution of the Boltzmann equation adds to the relaxation times' result was taken from a mesh of 9,261 wavevectors, and the tunnelling between branches was added."], "known_error": "This method missed our pass mark against measurements at 300 K. For 11 impurities that give few free carriers, r²SCAN's added thermal resistivity is typically off by a factor of 1.6, either way, where the mark was 1.5. The worst three are off by 2.5 to 3, and the conductivity itself typically by 22%. Of 21 pairs of their samples that differ clearly, 15 are in the right order. A twelfth impurity gave no result. It's much worse for dopants that give free carriers. For five in Si, 3C-SiC and GaN, the measured added resistivity is typically four times r²SCAN's, and can be far more, probably because the carriers' own scattering is left out. So these values aren't those of a crystal with that many free carriers. The change in the force constants is cut off beyond the nearest atoms, in every method alike. Against r²SCAN's own forces for a frozen sound wave, on ten dopants, that put the bonds' part of the scattering off by about 10% in the middle of the acoustic band, and by a typical factor of 1.5 (2.7 at worst) at the lowest frequencies tested, either way. Against published calculations of 12 defects, r²SCAN's added resistivity is within 40% for nine. For three shallow dopants it's about two to four times smaller than theirs, which we haven't explained."}, "results": {"r²SCAN": {"mean_conductivity_at_300_K_without_free_carriers_W_per_m_K": {"pure": 63.4, "1e17 per cm³": 62.3, "1e18 per cm³": 56.1, "1e19 per cm³": 39.7, "1e20 per cm³": 21.0, "1e21 per cm³": 8.66}, "defects_per_cm3_that_lower_it_by": {"a tenth": 8.2e+17, "half": 2.5e+19}, "with_1e20_defects_per_cm3": {"fall_at_300_K_percent": 67, "added_thermal_resistivity_at_300_K_m_K_per_kW": 32, "conductivity_at_300_K_with_part_of_the_scattering_W_per_m_K": {"the change of mass alone": 53.7, "the change of the bonds alone": 20.8}, "other_conductivities_W_per_m_K": {"at 200 K": {"pure": 114, "with_defects": 28.9}, "at 400 K": {"pure": 41.8, "with_defects": 16.7}, "at 600 K": {"pure": 23.1, "with_defects": 11.7}, "with boundaries that limit free paths to 20 nm, at 300 K": {"pure": 5.05, "with_defects": 3.67}, "with boundaries that limit free paths to 100 nm, at 300 K": {"pure": 14.2, "with_defects": 7.62}, "with boundaries that limit free paths to 1000 nm, at 300 K": {"pure": 36.9, "with_defects": 13.2}}, "below_which_half_of_the_heat_is_carried_by_relaxation_times_at_300_K": {"frequency_THz": {"pure": 1.5}, "free_path_nm": {"pure": 620}}, "mean_scattering_rates_of_phonons_at_300_K_per_ns": {"0.5 THz": {"by_the_defects": 0.31, "by_their_mass_alone": 0.0029, "by_their_bonds_alone": 0.32, "in_the_pure_crystal": 1.2}, "1 THz": {"by_the_defects": 18, "by_their_mass_alone": 0.062, "by_their_bonds_alone": 34, "in_the_pure_crystal": 5.0}, "1.5 THz": {"by_the_defects": 89, "by_their_mass_alone": 0.6, "by_their_bonds_alone": 71, "in_the_pure_crystal": 5.9}, "2 THz": {"by_the_defects": 63, "by_their_mass_alone": 4.9, "by_their_bonds_alone": 63, "in_the_pure_crystal": 20}}}, "lowest_resonance": {"frequency_THz": 1.3}, "the_guest's_neighbours": [{"to": "4 P", "distance_Å": 2.85, "stretching_constant_eV_per_Å2": 5.0}], "In's_neighbours_in_the_pure_crystal": [{"to": "4 P", "distance_Å": 2.58, "stretching_constant_eV_per_Å2": 5.6}], "principal_stiffnesses_against_moving_that_atom_alone_eV_per_Å2": {"Sr": [7.1, 7.1, 7.1], "In in the pure crystal": [9.1, 9.1, 9.1]}}, "HSE06": {"mean_conductivity_at_300_K_without_free_carriers_W_per_m_K": {"pure": 70.2, "1e17 per cm³": 68.8, "1e18 per cm³": 61.5, "1e19 per cm³": 43.6, "1e20 per cm³": 23.7, "1e21 per cm³": 9.66}, "defects_per_cm3_that_lower_it_by": {"a tenth": 7.3e+17, "half": 2.6e+19}, "with_1e20_defects_per_cm3": {"fall_at_300_K_percent": 66, "added_thermal_resistivity_at_300_K_m_K_per_kW": 28, "conductivity_at_300_K_with_part_of_the_scattering_W_per_m_K": {"the change of mass alone": 59.5, "the change of the bonds alone": 23.3}, "other_conductivities_W_per_m_K": {"at 200 K": {"pure": 124, "with_defects": 32.7}, "at 400 K": {"pure": 46.4, "with_defects": 18.7}, "at 600 K": {"pure": 26.5, "with_defects": 13.1}, "with boundaries that limit free paths to 20 nm, at 300 K": {"pure": 5.17, "with_defects": 3.78}, "with boundaries that limit free paths to 100 nm, at 300 K": {"pure": 14.8, "with_defects": 8.1}, "with boundaries that limit free paths to 1000 nm, at 300 K": {"pure": 39.8, "with_defects": 14.7}}, "below_which_half_of_the_heat_is_carried_by_relaxation_times_at_300_K": {"frequency_THz": {"pure": 1.6}, "free_path_nm": {"pure": 690}}, "mean_scattering_rates_of_phonons_at_300_K_per_ns": {"0.5 THz": {"by_the_defects": 0.23, "by_their_mass_alone": 0.0026, "by_their_bonds_alone": 0.24, "in_the_pure_crystal": 1.1}, "1 THz": {"by_the_defects": 9.5, "by_their_mass_alone": 0.053, "by_their_bonds_alone": 15, "in_the_pure_crystal": 4.9}, "1.5 THz": {"by_the_defects": 110, "by_their_mass_alone": 0.47, "by_their_bonds_alone": 72, "in_the_pure_crystal": 4.6}, "2 THz": {"by_the_defects": 67, "by_their_mass_alone": 3.7, "by_their_bonds_alone": 67, "in_the_pure_crystal": 17}}}, "lowest_resonance": {"frequency_THz": 1.4}, "the_guest's_neighbours": [{"to": "4 P", "distance_Å": 2.82, "stretching_constant_eV_per_Å2": 5.3}], "In's_neighbours_in_the_pure_crystal": [{"to": "4 P", "distance_Å": 2.56, "stretching_constant_eV_per_Å2": 5.8}], "principal_stiffnesses_against_moving_that_atom_alone_eV_per_Å2": {"Sr": [7.2, 7.2, 7.2], "In in the pure crystal": [9.4, 9.4, 9.4]}}, "PBEsol": {"mean_conductivity_at_300_K_without_free_carriers_W_per_m_K": {"pure": 52.4, "1e17 per cm³": 51.8, "1e18 per cm³": 47.6, "1e19 per cm³": 34.3, "1e20 per cm³": 17.8, "1e21 per cm³": 7.56}, "defects_per_cm3_that_lower_it_by": {"a tenth": 1.1e+18, "half": 2.9e+19}, "with_1e20_defects_per_cm3": {"fall_at_300_K_percent": 66, "added_thermal_resistivity_at_300_K_m_K_per_kW": 37, "conductivity_at_300_K_with_part_of_the_scattering_W_per_m_K": {"the change of mass alone": 45.0, "the change of the bonds alone": 17.7}, "other_conductivities_W_per_m_K": {"at 200 K": {"pure": 97.6, "with_defects": 24.6}, "at 400 K": {"pure": 34.2, "with_defects": 14.1}, "at 600 K": {"pure": 18.5, "with_defects": 9.74}, "with boundaries that limit free paths to 20 nm, at 300 K": {"pure": 4.65, "with_defects": 3.4}, "with boundaries that limit free paths to 100 nm, at 300 K": {"pure": 12.4, "with_defects": 6.68}, "with boundaries that limit free paths to 1000 nm, at 300 K": {"pure": 30.6, "with_defects": 11.0}}, "below_which_half_of_the_heat_is_carried_by_relaxation_times_at_300_K": {"frequency_THz": {"pure": 1.4}, "free_path_nm": {"pure": 630}}, "mean_scattering_rates_of_phonons_at_300_K_per_ns": {"0.5 THz": {"by_the_defects": 0.46, "by_their_mass_alone": 0.0034, "by_their_bonds_alone": 0.49, "in_the_pure_crystal": 1.5}, "1 THz": {"by_the_defects": 81, "by_their_mass_alone": 0.077, "by_their_bonds_alone": 200, "in_the_pure_crystal": 4.5}, "1.5 THz": {"by_the_defects": 79, "by_their_mass_alone": 0.91, "by_their_bonds_alone": 77, "in_the_pure_crystal": 9.6}, "2 THz": {"by_the_defects": 53, "by_their_mass_alone": 6.7, "by_their_bonds_alone": 54, "in_the_pure_crystal": 27}}}, "lowest_resonance": {"frequency_THz": 1.1}, "the_guest's_neighbours": [{"to": "4 P", "distance_Å": 2.81, "stretching_constant_eV_per_Å2": 5.1}], "In's_neighbours_in_the_pure_crystal": [{"to": "4 P", "distance_Å": 2.57, "stretching_constant_eV_per_Å2": 5.6}], "principal_stiffnesses_against_moving_that_atom_alone_eV_per_Å2": {"Sr": [6.9, 6.9, 6.9], "In in the pure crystal": [8.9, 8.9, 8.9]}}}, "agreement": "At 300 K, 1e20 of these defects per cm³ lower the mean conductivity by 67% in r²SCAN, 66% in HSE06 and 66% in PBEsol. So the methods roughly agree on the added resistivity, whose largest value is 1.33 times the smallest. Beside that of the In that it replaces, the guest's mean stiffness is 22% lower in r²SCAN, 23% lower in HSE06 and 23% lower in PBEsol. In every method the change of the bonds alone scatters more than that of mass. The lowest resonance is at 1.3 THz in r²SCAN, 1.4 THz in HSE06 and 1.1 THz in PBEsol.", "structure": {"host": {"cell_in_Å": {"r²SCAN": {"a": 5.947}, "HSE06": {"a": 5.922}, "PBEsol": {"a": 5.932}}, "sites_in_r²SCAN": [["In", "4a", 0.0, 0.0, 0.0], ["P", "4c", 0.25, 0.25, 0.25]], "starting_structure": "a measured one from the Crystallography Open Database"}, "the_guest's_place_in_r²SCAN_as_fractions_of_the_cell": [0.001, 0.001, 0.999], "nearby_atoms_in_r²SCAN_in_Å_from_the_guest_with_x_along_a_and_y_in_the_plane_of_a_and_b": [["Sr", 0.0, 0.0, 0.0], ["P", 1.64, 1.64, 1.65], ["P", -1.64, -1.65, 1.64], ["P", -1.65, 1.64, -1.64], ["P", 1.64, -1.65, -1.64], ["In", 3.01, 3.01, 0.04], ["In", -0.04, 3.01, -3.01], ["In", 3.01, -0.04, -3.01], ["In", -3.02, -3.02, 0.04], ["In", -3.02, 0.03, -3.01], ["In", 3.01, 0.03, 3.02], ["In", -0.04, -3.02, 3.02], ["In", 3.01, -3.02, -0.03], ["In", 0.03, -3.02, -3.01], ["In", -3.02, 3.01, -0.03], ["In", -3.02, -0.04, 3.02], ["In", 0.03, 3.01, 3.02]]}, "notes": {"on all the methods": ["These values are for this defect alone, spread at random, with no clusters or precipitates. The higher concentrations may be far more than the crystal can dissolve.", "A charged defect comes with free carriers or with other defects that balance its charge, and their own scattering is left out, as is any heat that carriers conduct. For a shallow dopant, the free carriers can scatter more than the dopant does.", "The charge's pull on the ions is included only within the supercell. In 16 tests in r²SCAN, carrying it on to 11 Å by Coulomb's law typically raised the added resistivity by about 10% (from −4 to +21%), so it's probably a little low here, unless other charges screen that pull. The rates at the lowest frequencies typically rose by half, and at most nearly threefold, while some others fell. In 56 more tests it moved the lowest resonance by over 10% in about a tenth, and at most by a factor of two.", "Spin–orbit coupling is left out.", "In r²SCAN, the added resistivity at 1e20 per cm³ changes by 2.2% without the finest mesh of wavevectors, by relaxation times, and by 4.8% if the second neighbours' own force constants come from the strain alone.", "The pure crystal's own force constants and scattering rates were calculated once beforehand, in 161 core-hours, which the runs below leave out.", "VASP prints its BRMIX warning once in a charged cell's first, rough run, since that starts from neutral atoms' density. That one is harmless."], "on PBEsol": ["Left free, it lost some of the symmetry of r²SCAN's structure in the small supercell, but gained under 1 meV by that. The single k-point lacks that symmetry too and is the likely cause, so it was relaxed again with the symmetry held, and that is the structure used."]}, "run_times": ["r²SCAN relaxation in VASP, 2 runs (64 to 216 atoms): 671 to 772 s each on 32 vCPUs (AMD EPYC, Intel Xeon).", "r²SCAN relaxation in VASP (64 atoms): 67 s on 16 vCPUs (AMD EPYC).", "r²SCAN force constants in VASP (64 atoms): 644 s on 16 vCPUs (AMD EPYC).", "the change in the force constants, and the supercell's stability, 4 runs: 2 to 3 s each on 4 vCPUs (AMD EPYC, Intel Xeon).", "r²SCAN force constants in VASP, 2 runs (216 atoms): 1,298 to 2,493 s each on 32 vCPUs (AMD EPYC).", "the T-matrix, and the Boltzmann equation in phono3py, 3 runs: 343 to 424 s each on 16 vCPUs (AMD EPYC, Intel Xeon).", "the scattering's phase shifts, for any resonances, 3 runs: 57 to 92 s each on 16 vCPUs (AMD EPYC, Intel Xeon).", "HSE06 relaxation in VASP (64 atoms): 360 s on 16 vCPUs (Intel Xeon).", "HSE06 force constants in VASP (64 atoms): 2,122 s on 16 vCPUs (AMD EPYC).", "PBEsol relaxation in VASP, 3 runs (64 atoms): 87 to 390 s each on 16 vCPUs (AMD EPYC, Intel Xeon).", "PBEsol force constants in VASP (64 atoms): 190 s on 16 vCPUs (AMD EPYC)."]}